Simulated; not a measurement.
{"formula": "Pb4Zr3TiO12", "space_group": "P1", "property": "point defect", "of": {"defect": "interstitial H"}, "method": {"name": "r²SCAN supercell at one k-point, searched from several starting structures in PBEsol, corrected for its size, and set against HSE06's band edges", "program": "VASP 6.6.1, with our DFT code for the band edges and the permittivity, and pydefect 0.10.1 for the correction", "known_error": "Hydrogen's levels were 0.07 eV from measured ones on average in eight semiconductors, though in wide gaps it came out deep where a shallow state is also seen; formation energies were 0.5 eV off for Schottky and Frenkel pairs, nearly all in halides, and a like calculation of neutral oxygen vacancies was 0.8 eV off."}, "notes": ["Charges from +1 to −1 were calculated, in a supercell of 60 atoms whose images lie 10.1 Å apart. There, at one mean-value k-point, away from Γ, VASP relaxed twelve defect structures with PBEsol, and then, with r²SCAN, the best at each charge that the defect held. A relaxation stops, often at its first step in the second functional, once it is predicted to gain under 4 meV more in the first or 8 meV in the second, and that gain is counted. One that runs out of steps may have up to 50 meV left. The size correction (after Kumagai and Oba) uses a static permittivity of 36 to 136 by axis.", "Only its likeliest places were calculated, so a lower one may have been missed. Only the nearest neighbours are listed, so longer bonds may be left out. In such a compound of Pb and Ti, HSE06's gap may be too wide as well as too narrow, and the levels' depths err with it. The edges' error also passes into the formation energies of charged states, and of those with a shallow or localised carrier.", "The remaining notes are on the crystal's structure and ground state.", "In a wide-gap oxide of Ti, V, Nb, Ta, Mo or W, the gap in r²SCAN is typically 0 to 15% below the measured edge of absorption, by our tests.", "With spin–orbit coupling a gap in r²SCAN is usually too narrow, so it needn't be nearer the real one than the gap without."], "caution": "Some of these results are doubtful; see the notes after them.", "structure": {"cell": {"a": 5.81, "b": 5.876, "c": 10.075, "alpha": 73.4, "beta": 90.15, "gamma": 60.12}, "sites": [["Pb", "1a", 0, 0, 0], ["Pb", "1a", 0.2376, 0.5019, 0.7444], ["Pb", "1a", 0.4798, 0.0087, 0.476], ["Pb", "1a", 0.7277, 0.5178, 0.2364], ["Zr", "1a", 0.1369, 0.6946, 0.3721], ["Zr", "1a", 0.6442, 0.6903, 0.8777], ["Zr", "1a", 0.892, 0.1885, 0.6255], ["Ti", "1a", 0.3901, 0.1994, 0.1219], ["O", "1a", 0.0122, 0.8871, 0.5159], ["O", "1a", 0.0321, 0.3847, 0.0228], ["O", "1a", 0.0361, 0.3901, 0.4848], ["O", "1a", 0.2971, 0.8864, 0.7402], ["O", "1a", 0.3059, 0.9024, 0.2602], ["O", "1a", 0.3111, 0.3876, 0.2541], ["O", "1a", 0.5038, 0.9061, 0.0148], ["O", "1a", 0.5144, 0.39, 0.5116], ["O", "1a", 0.5263, 0.3901, -0.0004], ["O", "1a", 0.7748, 0.9036, 0.2382], ["O", "1a", 0.8227, 0.8853, 0.7706], ["O", "1a", 0.82, 0.3858, 0.7708]], "relaxed_in": "r²SCAN", "starting_structure": "a calculated one from the Materials Project"}, "values": {"host_band_gap_eV": 3.97, "stable_charges": [1, -1], "transition_levels": [{"charges": "+1/-1", "above_valence_band_eV": 3.15, "below_conduction_band_eV": 0.82}], "formation_energy_with_fermi_level_at_valence_band_top_eV": {"+1": -1.34, "-1": 4.97}, "formation_energy_with_fermi_level_in_mid_gap_eV": 0.65, "growth_for_these_energies": {"favours_the_defect": "most", "chemical_potentials_from_elements_at_0_K_eV": {"H": -0.71}, "in_equilibrium_with": ["H₂ gas at 1000 K and 1 bar"]}}, "ground_state": {"method": "r²SCAN", "program": "our DFT code", "energy_above_hull_meV_per_atom": 35, "magnetic_order": "none"}, "notes_on_the_results": {"notes": ["Aligned by the mean electrostatic potential, HSE06's valence-band top lies 0.44 eV below r²SCAN's, and its conduction-band bottom 0.37 eV above r²SCAN's, whose gap is 3.17 eV with the supercell's settings. These values leave out spin–orbit coupling, which narrows the ground state's gap by 0.10 eV. Unless it is said below, a deep level stays put while those edges move, so its depth changes by that edge's shift.", "The level (+1/−1) takes more than one electron at once (negative U), and there the charge 0 lies 0.21 eV higher with its electron self-trapped (and its self-interaction taken out).", "At a charge of +1, it has 1 O at 0.98 Å. At a charge of −1, it has 1 Zr at 1.89 Å, 1 Pb at 1.96 Å and 1 O at 2.22 Å.", "The following capture's numbers are only for information, and aren't settled, since one of its two states is never stable. At a charge of 0 the defect can capture a hole from the valence-band top, which frees 3.36 eV. The atoms then move, by 2.8 amu^½ Å in mass-weighted distance, and give 0.80 eV to phonons, so the emission peaks at 2.56 eV. Of that relaxation, 0.31 eV is the correction for the cell's size, mostly for the ions' polarisation beyond it. The motion and its forces are only those within the cell. By the forces that set off that motion, the phonons' mean energy is 77 meV, and so the Huang–Rhys factor is 10. That makes the band 0.58 eV wide at half its height in the cold, and 0.61 eV at 300 K. The two states' parabolas cross 2.1 eV up, which is the classical barrier to capture without light. Any error in HSE06's gap passes into these energies. This capture is at the level (+1/0), 3.36 eV above the valence-band top and 0.61 eV below the conduction-band bottom. That isn't among the levels above, since the state at a charge of 0 misses being stable by 0.21 eV where it comes nearest. In that state the electron traps itself. 85% of its orbital is on one Ti. The Ti's 6 bonds to O, of 1.87 to 2.19 Å, lengthen by between 0.00 and 0.15 Å.", "With the Fermi level at the valence-band top, the formation energy is 2.03 eV at a charge of 0. By these runs that charge is never stable.", "H₂ is taken as no richer than at 1000 K and 1 bar, and all else is at 0 K. Steam and hydrogen's other gaseous compounds are counted only as solids at 0 K, so in a crystal that hydrogen reduces easily the true formation energy is higher. With the Fermi level less than 1.34 eV above the valence-band top its energy is below zero, so it would form until it had pushed the Fermi level back.", "Another form of this crystal is 4 meV per atom lower, so this one may be unstable to a distortion that this supercell can't hold."]}, "run_times": {"this_property": ["Our DFT code, r²SCAN single point (20 atoms, 32 k-points): 38 s on 4 vCPUs (Intel Xeon).", "Our DFT code, HSE06 single point with band energies (20 atoms, 24 k-points, bands at 3 k-points): 2.1 min on 16 vCPUs (AMD EPYC).", "Our DFT code, r²SCAN single point with band energies (20 atoms, 75 k-points, bands at 4 k-points): 14 s on 16 vCPUs (AMD EPYC).", "Our DFT code, r²SCAN DFPT Γ-point phonons, permittivity and Born charges with their ground state (20 atoms, 32 k-points, further k-points of its own for the field's response): 1.8 min on 16 vCPUs (AMD EPYC).", "Our DFT code, r²SCAN DFPT Γ-point phonons with their ground state (20 atoms, 140 k-points): 4.0 min on 16 vCPUs (AMD EPYC).", "pydefect, finite-size charge corrections, 16 runs: 2 to 3 s each on 4 vCPUs (AMD EPYC), summing to 34 s.", "Its runs, timed or not, include those on the perfect crystal, and any on an element, but not those behind its hull of competing phases."]}}